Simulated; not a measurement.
{"formula": "Rb2Hg2ThI6", "space_group": "C2/m", "property": "electric field gradients and quadrupole couplings", "method": {"name": "r²SCAN+rVV10", "program": "dft", "known_error": "These runs use's own PAW data, which differ from the ground state's."}, "notes": ["The gradients are for atoms at rest. Vzz is the tensor's principal value of largest size. A coupling is the size of eQVzz/h, for the isotope's tabulated quadrupole moment Q (Stone, IAEA, INDC(NDS)-0833, 2021). A site's number counts its element's sites in the structure's order.", "Spin–orbit coupling is left out, which can move the gradients at and beside Hg, Th and I. In our tests it moved some heavy elements' by next to nothing, and Bi's in Bi₂Se₃ by over half.", "We haven't compared a gradient at Hg and Th with measurement, so the known error doesn't cover it.", "The remaining notes are on the crystal's structure and ground state.", "The gap of a halide in r²SCAN+rVV10 is typically 25 to 35% too narrow, by our tests.", "With spin–orbit coupling a gap in r²SCAN+rVV10 is usually too narrow, so it needn't be nearer the real one than the gap without."], "caution": "Some of these results are doubtful; see the notes after them.", "values": {"sites": {"Rb": {"Vzz_1e21_V_per_m2": 1.79, "asymmetry": 0.27, "isotope": "87Rb", "quadrupole_coupling_size_MHz": 5.77, "highest_NQR_line_MHz": 2.92}, "Hg": {"Vzz_1e21_V_per_m2": 4.6, "asymmetry": 0.44, "Vzz_axis": "at 55° to its shortest bond (to I)", "isotope": "201Hg", "quadrupole_coupling_size_MHz": 43.1, "highest_NQR_line_MHz": 22.2}, "Th": {"Vzz_1e21_V_per_m2": 3.14, "asymmetry": 0.37, "isotope": "229Th", "quadrupole_coupling_size_MHz": 236, "highest_NQR_line_MHz": 69.0}, "I1": {"Vzz_1e21_V_per_m2": 8.7, "asymmetry": 0.98, "isotope": "127I", "quadrupole_coupling_size_MHz": 145, "highest_NQR_line_MHz": 38.4}, "I2": {"Vzz_1e21_V_per_m2": 9.8, "asymmetry": 0.28, "isotope": "127I", "quadrupole_coupling_size_MHz": 163, "highest_NQR_line_MHz": 48.2}}}, "structure": {"cell": {"a": 8.356, "b": 16.655, "c": 8.318, "beta": 118.49}, "sites": [["Rb", "4g", 0, 0.3203, 0], ["Hg", "4h", 0, 0.1842, 0.5], ["Th", "2a", 0, 0, 0], ["I", "4i", 0.2104, 0, 0.7806], ["I", "8j", 0.255, 0.1318, 0.2496]], "relaxed_in": "r²SCAN+rVV10", "starting_structure": "a calculated one from the Alexandria database"}, "ground_state": {"method": "r²SCAN+rVV10", "program": "dft", "energy_above_hull_meV_per_atom": 115, "magnetic_order": "none"}, "notes_on_the_results": {"notes": ["Where the asymmetry is near 1, Vzz's sign and axis say little.", "The remaining notes are on the crystal's structure and ground state.", "The crystal's relaxation moved far from the starting structure.", "The crystal's strongest bonds, judged by their lengths, formed layers before its relaxation, and now form a three-dimensional network."]}, "run_times": {"this_property": ["r²SCAN+rVV10 single point with electric field gradients (11 atoms, 90 k-points): 35 s on 4 vCPUs (Intel Xeon)."]}}